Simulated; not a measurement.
{"formula": "C14H12N4O3S", "space_group": "P2_1", "property": "band gap", "method": {"name": "HSE06, without phonons or spin–orbit coupling, but for the values that name the coupling", "program": "dft", "known_error": ""}, "notes": ["Coordinates of k are in the reciprocal axes of the conventional cell."], "values": {"band_gap_eV": 2.94, "gap_type": "indirect, but nearly direct", "valence_top_at": "zone-boundary point k = (0, 0, 0.5)", "conduction_bottom_at": "Γ", "least_direct_gap_eV": 2.96, "least_direct_gap_at": "zone-boundary point k = (0, 0, 0.5)", "band_gap_with_spin_orbit_eV": 2.94}, "structure": {"cell": {"a": 7.581, "b": 10.836, "c": 7.93, "beta": 102.35}, "sites": [["C", "2a", 0.0407, 0, 0.0988], ["C", "2a", 0.0462, 0.1295, 0.1106], ["C", "2a", 0.0775, 0.5702, 0.4888], ["C", "2a", 0.0908, 0.1148, 0.6306], ["C", "2a", 0.1752, 0.9268, 0.1954], ["C", "2a", 0.1947, 0.8953, 0.7107], ["C", "2a", 0.1864, 0.1904, 0.2196], ["C", "2a", 0.2184, 0.0323, 0.7256], ["C", "2a", 0.2449, 0.2868, 0.7517], ["C", "2a", 0.3177, 0.9868, 0.3056], ["C", "2a", 0.3212, 0.117, 0.3166], ["C", "2a", 0.3641, 0.0898, 0.8354], ["C", "2a", 0.3796, 0.2162, 0.8517], ["C", "2a", 0.4422, 0.5352, 0.5137], ["H", "2a", 0.0618, 0.6816, 0.9696], ["H", "2a", 0.0735, 0.457, 0.9871], ["H", "2a", 0.059, 0.4872, 0.561], ["H", "2a", 0.0569, 0.8698, 0.6508], ["H", "2a", 0.2308, 0.8508, 0.8367], ["H", "2a", 0.1364, 0.6442, 0.5756], ["H", "2a", 0.1707, 0.8269, 0.1903], ["H", "2a", 0.1926, 0.2901, 0.2273], ["H", "2a", 0.2516, 0.3865, 0.7613], ["H", "2a", 0.2831, 0.8573, 0.6314], ["H", "2a", 0.494, 0.257, 0.9379], ["H", "2a", 0.4865, 0.7298, 0.512], ["O", "2a", 0.2507, 0.6383, 0.2415], ["O", "2a", 0.4116, 0.5612, 0.9208], ["O", "2a", 0.4475, 0.4202, 0.1189], ["N", "2a", 0.1042, 0.2378, 0.6432], ["N", "2a", 0.4683, 0.9378, 0.4159], ["N", "2a", 0.4771, 0.1455, 0.4343], ["N", "2a", 0.4884, 0.5183, 0.0597], ["S", "2a", 0.2398, 0.529, 0.3532]], "relaxed_in": "r²SCAN+rVV10", "starting_structure": "a measured one from the Crystallography Open Database"}, "ground_state": {"method": "r²SCAN+rVV10", "program": "dft", "energy_above_hull_meV_per_atom": 341, "band_gap_eV": 2.09, "magnetic_order": "none"}, "notes_on_the_results": {"notes": ["Spin–orbit coupling doesn't change the gap in r²SCAN on this structure, and so is taken not to change HSE06's.", "The remaining notes are on the crystal's structure and ground state.", "Its volume ends 7% smaller than in the measured structure from which it began. The calculation leaves out thermal and zero-point expansion."]}, "run_times": {"this_property": ["HSE06 single point with band energies (68 atoms, 20 k-points, bands at 8 k-points): 91 s on 32 vCPUs (Intel Xeon).", "r²SCAN single point, 2 runs (68 atoms): 14 s (16 k-points) and 41 s (60 k-points) on 16 vCPUs (Intel Xeon).", "r²SCAN single point with band energies, 3 runs (68 atoms, 16 k-points): from 22 s (bands at 10 k-points) to 89 s (bands at 69 k-points) on 16 vCPUs (Intel Xeon), summing to 2.9 min.", "r²SCAN+SOC single point with band energies (68 atoms, 16 k-points, with a search for the band edges over many further k-points): 3.9 min on 16 vCPUs (Intel Xeon).", "Together these used 2.9 vCPU-hours.", "Of these, the runs added for a study of the band edges with spin–orbit coupling (methods run: r²SCAN, r²SCAN+SOC) used 2.1 vCPU-hours.", "A calculation may also rest on runs that weren't added for it."]}}